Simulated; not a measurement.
{"formula": "K2HgSiS4", "space_group": "C2", "property": "orbital make-up of the electronic states", "method": {"name": "r²SCAN+rVV10, with Löwdin's projections of the states", "program": "our DFT code", "known_error": "In our tests on 61 crystals, our DFT code and VASP agreed within 0.05 eV on a centre and 1 point on a share nine times in ten, but another choice of orbitals often changes a share by 10 to 60% of itself, and typically moves a centre by 0.1 eV, or by 0.3 for an early metal's d and 0.7 for a metal's p."}, "notes": ["Our DFT code projects the states on free atoms' orbitals, made orthogonal by Löwdin's method, and our own script averages over energy, so counts and shares are approximate.", "A shell's centre is the mean energy of the middle 80% of its filled states, over all its element's atoms, and its marks are the means around their 10% and 90% points. Its count includes its share of the bonds, so a formally empty shell has one too.", "Energies are from the valence-band top, and states are counted down to −17 eV. A shell may have gaps between its marks, so its centre is a mean and needn't be a level. Weight in a distant band can pull a mark far out, and the centre too.", "The shares of the highest filled and the lowest empty state are means over any states that are degenerate with them. Those within 0.3 eV can differ, since a flatter band nearby can outweigh that state.", "These states are calculated without spin–orbit coupling, which would split Hg 5d.", "The remaining notes are on the crystal's structure and ground state.", "The gap in r²SCAN+rVV10 is typically 20 to 30% too narrow, by our tests."], "caution": "Some of these results are doubtful; see the notes after them.", "structure": {"cell": {"a": 9.877, "b": 7.876, "c": 6.868, "beta": 131.14}, "sites": [["K", "2a", 0, 0, 0], ["K", "2b", 0, 0.8653, 0.5], ["Hg", "2a", 0, 0.5188, 0], ["Si", "2b", 0, 0.3525, 0.5], ["S", "4c", 0.1523, 0.5168, 0.4484], ["S", "4c", 0.1862, 0.2224, 0.8513]], "relaxed_in": "r²SCAN+rVV10", "starting_structure": "a calculated one from the Alexandria database"}, "values": {"filled_shells": {"K 3p": {"electrons_per_atom": 6.0, "centre_eV": -13.16, "lower_mark_eV": -13.4, "upper_mark_eV": -12.8}, "Hg 5d": {"electrons_per_atom": 9.9, "centre_eV": -6.5, "lower_mark_eV": -7.2, "upper_mark_eV": -5.4}, "Si 3p": {"electrons_per_atom": 2.2, "centre_eV": null, "lower_mark_eV": null, "upper_mark_eV": -2.7}, "S 3p": {"electrons_per_atom": 4.9, "centre_eV": -2.05, "lower_mark_eV": -5.2, "upper_mark_eV": -0.5}}, "shares_within_0.3_eV_of_the_valence_band_top_percent": {"S 3p": 89, "Hg 5d": 5, "Si 3p": 1, "the rest": 5}, "shares_within_0.3_eV_of_the_conduction_band_bottom_percent": {"S 3p": 36, "Si 3p": 5, "Hg 5d": 3, "the rest": 56}, "shares_of_the_highest_filled_state_percent": {"S 3p": 88, "Hg 5d": 6, "the rest": 6}, "shares_of_the_lowest_empty_state_percent": {"S 3p": 29, "Hg 5d": 4, "the rest": 67}}, "ground_state": {"method": "r²SCAN+rVV10", "program": "our DFT code", "energy_above_hull_meV_per_atom": 21, "magnetic_order": "none"}, "notes_on_the_results": {"notes": ["Part of Si 3p lies far down, among the s bands, which pull its lower mark down to −12.6 eV, and can pull its centre too, which comes out at −6.52 eV, so neither is given as a value.", "The highest energy at which K 3p holds most of the states is −12.85 eV, with no empty range between that and the next filled states.", "The rest of the states lies in shells that aren't named, such as most elements' outer s, or in no orbital, as between the atoms. At the conduction-band bottom it is so large that the named shells are a poor description. Most metals' empty p shells aren't projected on, so their neighbours' counts and shares take in part of that weight."]}, "run_times": {"this_property": ["Our DFT code, r²SCAN+rVV10 single point with density of states (8 atoms, 5×5×5 k-mesh, 11×11×11 k-mesh for the density of states): 29 s on 16 vCPUs (Intel Xeon)."]}}